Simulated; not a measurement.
{"formula": "La2HfN2S2", "space_group": "I4/mmm", "property": "large polarons", "method": {"name": "r²SCAN, by Fröhlich's model and Feynman's solution of it, from the band masses, the Born charges and the vibrations at Γ", "program": "dft", "known_error": "In our tests on six simple semiconductors and halides, the electrons' coupling lay within 20% of the value that follows from measurements in five (listed by Devreese, arXiv:cond-mat/0004497) and was half of it in CuCl (whose measured phonon we took from memory), and holes, edges of d or f bands and compounds of Pb, Bi or Po weren't tested."}, "notes": ["Spin–orbit coupling is left out. Where an edge is made of the levels of Hf, other than s levels, it can change that carrier's mass severalfold, and the other values change with the mass.", "Masses are in electron masses, at the polar phonons' energy from each band edge, and α is the Fröhlich coupling. The model leaves out short-range forces, which can trap a carrier whatever its α.", "Here k is in the reciprocal vectors of the cell that is given.", "The remaining notes are on the crystal's structure and ground state.", "The gap in r²SCAN is typically 20 to 30% too narrow, by our tests.", "With spin–orbit coupling a gap in r²SCAN is usually too narrow, so it needn't be nearer the real one than the gap without."], "caution": "Some of these results are doubtful; see the notes after them.", "values": {"electron_frohlich_coupling": 1.48, "electron_polaron_binding_meV": 71, "electron_polaron_mass_m_e": 0.64, "hole_frohlich_coupling": 1.49, "hole_polaron_binding_meV": 70, "hole_polaron_mass_m_e": 0.61, "mean_longitudinal_polar_phonon_meV": 47}, "structure": {"cell": {"a": 4.246, "c": 14.727}, "sites": [["La", "4e", 0, 0, 0.381], ["Hf", "2a", 0, 0, 0], ["N", "4c", 0, 0.5, 0], ["S", "4e", 0, 0, 0.1766]], "relaxed_in": "r²SCAN", "starting_structure": "a calculated one from the Alexandria database"}, "ground_state": {"method": "r²SCAN", "program": "dft", "energy_above_hull_meV_per_atom": 12, "magnetic_order": "none"}, "notes_on_the_results": {"notes": ["ε∞ is 8.01 and ε₀ is too large to be sure of, and 1/ε∞ − 1/ε₀, as a mean over directions, is 0.120. The longitudinal polar modes that screen most lie between 42 and 81 meV.", "Electrons, at the zone-boundary point k = (0, 0, 1): the conductivity mass is 0.48, and α uses ⟨√m⟩² = 0.49. Summed over the polar modes, α is 1.48, and with a mean phonon of 47 meV the length √(ħ/2mω) is 12.8 Å. The polaron is bound by 70.5 meV, and its mass is 0.64. Another valley at Γ, 0.07 eV further from the gap, is left out.", "Holes, at Γ: the conductivity mass is 0.44, and α uses ⟨√m⟩² = 0.50, over 2 bands. Summed over the polar modes, α is 1.49, and with a mean phonon of 46 meV the length √(ħ/2mω) is 12.8 Å. The polaron is bound by 70.4 meV, and its mass is 0.61. With the band's anisotropy, the coupling is taken to add to the polaron's mass as α = 1.79 would in a round band. By direction and band, the masses run from about 0.19 to 2.4 or more, so one mass stands for them only roughly.", "With so narrow a calculated gap, ε∞ and a light band's mass can be far off, and the polarons' values with them."]}, "run_times": {"this_property": ["r²SCAN DFPT Γ-point phonons, permittivity and Born charges with their ground state (7 atoms, 200 k-points, 600-point k-mesh for the density and further k-points of its own for the field's response): 35 s on 16 vCPUs (AMD EPYC).", "r²SCAN DFPT Γ-point phonons with their ground state (7 atoms, 800 k-points): 48 s on 16 vCPUs (AMD EPYC).", "r²SCAN single point with band energies, 4 runs (7 atoms, 64 k-points): from 6 s (bands at 3 k-points) to 10 s (bands at 49 k-points) on 4 vCPUs (AMD EPYC), summing to 32 s.", "Together these used 24 vCPU-minutes."]}}